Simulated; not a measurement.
{"formula": "K5AuP2", "space_group": "P6_3/mmc", "property": "point defect", "of": {"defect": "Er on Au's site"}, "method": {"name": "HSE06 supercell at one k-point, with the atoms held where r²SCAN+rVV10 left them after a search in PBEsol, and corrected for its size, with the 4f electrons of Er held in the core, as many as Er³⁺ has", "program": "VASP 6.6.1, with our DFT code for the band gap and the permittivities, and pydefect 0.10.1 for the correction", "known_error": "This sort of defect wasn't checked systematically, but donors' levels deeper than 0.1 eV were 0.3 eV from measured ones on average, and anion vacancies' 0.5 eV; any level at which the 4f shell of Er gains or loses an electron is missing, and so is any charge that needs one."}, "notes": ["Charges from +2 to −2 were calculated, in a supercell of 48 atoms whose images lie 9.7 Å apart. There, at one mean-value k-point, away from Γ, VASP relaxed 17 defect structures with PBEsol, and then, with r²SCAN+rVV10, the best at each charge that the defect held. A relaxation stops, often at its first step in the second functional, once it is predicted to gain under 4 meV more in the first or 8 meV in the second, and that gain is counted. One that runs out of steps may have up to 50 meV left. The size correction (after Kumagai and Oba) uses a static permittivity of 7.5 to 19.8 by axis.", "VASP then ran HSE06 on four of the defect's structures and on the perfect cell, with the atoms held. Those are the states that were stable in r²SCAN or might become so, and the hybrid hasn't tested any other charge. The valence-band top is the perfect cell's highest level, moved by r²SCAN's step from its k-point to the true top, and the gap of 1.2 eV is HSE06's by our DFT code. These values leave out spin–orbit coupling, which hardly changes the ground state's gap.", "The 4f electrons of Er are held in the core, so any band edge, level or trapping that they would bring is left out.", "Only the nearest neighbours are listed, so longer bonds may be left out."], "caution": "The crystal's structure or ground state is in some doubt; see the notes after the results.", "values": {"host_band_gap_eV": 1.23, "stable_charges": [1, 0], "transition_levels": [{"charges": "+1/0", "above_valence_band_eV": 0.55, "below_conduction_band_eV": 0.68}]}, "structure": {"cell": {"a": 5.597, "c": 18.645}, "sites": [["K", "2c", "1/3", "2/3", 0.25], ["K", "4e", 0, 0, 0.1466], ["K", "4f", "1/3", "2/3", 0.049], ["Au", "2d", "1/3", "2/3", 0.75], ["P", "4f", "1/3", "2/3", 0.6221]], "relaxed_in": "r²SCAN+rVV10", "starting_structure": "a measured one from the Crystallography Open Database"}, "ground_state": {"method": "r²SCAN+rVV10", "program": "our DFT code", "energy_above_hull_meV_per_atom": 0, "magnetic_order": "none"}, "notes_on_the_results": {"notes": ["As the Fermi level rises through the gap, the defect's charge goes from +1 to 0. (+1/0) lies 0.55 eV above the valence-band top and 0.68 eV below the conduction-band bottom. No negative state was found to be stable in the gap.", "Counting from the valence-band top, the study from r²SCAN+rVV10's energies, in the same gap, has (+1/0) at 0.76 eV.", "At a charge of +1, with one unpaired electron and 66% of the atoms' spin on one Er, it has 2 P at 2.57 Å, where Au had 2 P at 2.38 Å, and lies 1.0 Å off the site, and 3 K atoms have moved 1.3 to 1.7 Å off their sites. At a charge of 0, it has 2 P at 2.59 Å, where Au had 2 P at 2.38 Å.", "The remaining notes are on the crystal's structure and ground state.", "At its size, the gap in r²SCAN+rVV10 is typically 20 to 40% too narrow, by our tests, and can be under half the real one."]}, "run_times": {"this_property": ["Our DFT code, r²SCAN single point, 2 runs (16 atoms): 14 s (32 k-points) and 22 s (98 k-points) on 4 vCPUs (AMD EPYC).", "Our DFT code, r²SCAN single point with band energies (16 atoms, 72 k-points, bands at 47 k-points): 10 s on 16 vCPUs (AMD EPYC).", "Our DFT code, r²SCAN single point with band energies (16 atoms, 72 k-points, bands at 8 k-points): 22 s on 4 vCPUs (AMD EPYC).", "Our DFT code, HSE06 single point with band energies (16 atoms, 50 k-points, bands at 1 k-point): 73 s on 32 vCPUs (AMD EPYC).", "Our DFT code, r²SCAN single point with band energies (16 atoms, 54 k-points, bands at 4 k-points): 12 s on 4 vCPUs (AMD EPYC).", "Our DFT code, r²SCAN DFPT Γ-point phonons, permittivity and Born charges with their ground state (16 atoms, 72 k-points, further k-points of its own for the field's response): 91 s on 16 vCPUs (AMD EPYC).", "Our DFT code, r²SCAN DFPT Γ-point phonons with their ground state (16 atoms, 243 k-points): 1.7 min on 16 vCPUs (AMD EPYC).", "pydefect, finite-size charge corrections, 18 runs: 2 to 3 s each on 4 vCPUs, summing to 46 s.", "Its runs, timed or not, include those on the perfect crystal, and the semilocal search for the defect's structures."]}}